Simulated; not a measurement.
{"formula": "ZrCrSi", "space_group": "P4/nmm", "property": "optical response and colour of a metal", "method": {"name": "r²SCAN", "program": "dft", "known_error": "In our tests on 21 metals, its reflectance near 633 nm missed the measured one by 4 percentage points in the median, but by 19 to 28 in copper, TiN and AuAl₂, and in an earlier test by 38 in VN."}, "notes": ["The spectrum is that of independent particles, without local fields or spin–orbit coupling. The free electrons' damping isn't calculated, but taken as 0.1 eV. The transitions between bands are smeared by 0.1 eV, and their lifetimes, which would smooth peaks and dips, are left out.", "A reflectance is a flat surface's at normal incidence, and the colour is that of its mirror reflection in daylight. They and ε are means over polarisations. The film is free-standing and has that mean ε, and the sunlight is AM1.5G. The sphere is far smaller than the wavelength, and a value for a range is a mean over photon energy. The dip is the lowest clear local minimum from 390 to 750 nm, and its place is only rough.", "These are the figures of the magnetic order that is given, and can change much with that order. The plasma energy and colour can be far off if the moments are false.", "The lowest plasmon is taken as the first energy at which ε₁ rises through zero with an ε₂ under 2, or under 5 if that zero is sharp. The strongest peak of energy loss can lie far higher. Over 8 eV ε₁ often grazes zero, so the plasmon can be many eV wide, and another zero could have counted. Its energy hasn't been tested against measurement.", "The remaining notes are on the crystal's structure and ground state.", "r²SCAN can give a metal moments that are too large, or that the real one lacks, and can choose the wrong order.", "r²SCAN's large moments on Cr made several metals' volumes over 5% too large in our tests."], "values": {"unscreened_plasma_energy_of_free_electrons_eV": 3.32, "least_unscreened_plasma_energy_over_polarisations_eV": 1.94, "polarisation_of_plasmon_and_onset": "across c", "lowest_plasmon_eV": 17.54, "interband_onset_eV": null, "reflectance_percent": {"450 nm": 43, "550 nm": 52, "633 nm": 52, "650 nm": 52}, "permittivity_at_633_nm": {"ε1": 2.9, "ε2": 20}, "dip_in_reflectance": {"wavelength_nm": 430, "reflectance_percent": 42}, "interband_ε2": {"0.5 eV": 31, "0.75 eV": 22, "1 eV": 28, "1.25 eV": 32, "1.5 eV": 27, "2 eV": 20, "3 eV": 13, "5 eV": 9.4}, "colour_CIELAB": {"L*": 77, "a*": -3, "b*": 8, "C*": 8}, "sunlight_absorbed_by_an_opaque_piece_percent": 47, "daylight_through_a_10_nm_film_percent": 24, "width_of_hyperbolic_range_eV": 0.0, "absorption_of_a_small_sphere_in_water_um2_per_um3": {"400 to 700 nm": 15, "700 to 1350 nm": 4.7}, "mean_interband_ε2_from_800_to_2500_nm": 28}, "structure": {"origin_choice": 2, "cell": {"a": 3.753, "c": 7.061}, "sites": [["Zr", "2c", 0.25, 0.25, 0.3541], ["Cr", "2a", 0.75, 0.25, 0], ["Si", "2c", 0.25, 0.25, 0.7515]], "relaxed_in": "r²SCAN", "starting_structure": "a guess, made by putting other elements into another crystal's structure, and relaxing or resizing it with learned potentials"}, "ground_state": {"method": "r²SCAN", "program": "dft", "energy_above_hull_meV_per_atom": 0, "magnetic_order": "antiferromagnetic"}, "notes_on_the_results": {"notes": ["The free electrons' plasma energy is 3.32 eV (3.8 across c and 1.9 along c). The plasmon is given for light polarised across c, where the crystal conducts best. That polarisation's ε₁ first rises through zero at 0.77 eV, but with an ε₂ of 24 that is too damped to count as a plasmon. The lowest zero that is sharp, or has little loss, is the plasmon at 17.54 eV.", "Up to 8 eV, the mean ε₂ of the transitions between bands has local peaks of 33 at 1.2 eV and 8.2 at 6.8 eV. For light polarised across c, the ε₂ of the transitions between bands is already over 1 at 0.3 eV, the lowest energy that is looked at, so no onset is given. A clear window, in which it stays under 1 just above the plasmon, is looked for only where the plasmon lies under 5 eV.", "The absorption of a small sphere of it in water has no strong, clear peak between 0.5 and 5 eV, but rises to 54 μm² per μm³ by 5 eV. The sphere's plasmon needs ε₁ near −3.5 and a small ε₂.", "From 0.37 eV to 0.77 eV, ε₁ is negative for one polarisation and positive for another, and that is the widest of several such stretches. But to count as hyperbolic it has to be larger in size than ε₂ in both, and no such range is 0.05 eV wide. Within that stretch it comes nearest at 0.60 eV, where ε is −14 + 33i across c and 13 + 29i along c."]}, "run_times": {"this_property": ["r²SCAN single point with independent-particle optics (12 atoms, 484 k-points, 242-point k-mesh for the optics, 162 bands, k·p interpolation between the k-points, spin-polarised): 85 s on 16 vCPUs (Intel Xeon)."]}}